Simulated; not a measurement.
{"formula": "BiSb3Se6", "space_group": "P2_1/m", "property": "point defect", "of": {"defect": "interstitial H"}, "method": {"name": "DD-RSH-CAM supercell at one k-point, with the atoms held where r²SCAN+rVV10 left them after a search in PBEsol, and corrected for its size", "program": "VASP 6.6.1, with our DFT code for the band gap and the permittivities, and pydefect 0.10.1 for the correction", "known_error": "Hydrogen's levels were 0.13 eV from measured ones on average in eight semiconductors."}, "notes": ["Charges from +1 to −1 were calculated, in a supercell of 60 atoms whose images lie 11.9 Å apart. There, at one mean-value k-point, away from Γ, VASP relaxed eleven defect structures with PBEsol, and then, with r²SCAN+rVV10, the best at each charge that the defect held. A relaxation stops, often at its first step in the second functional, once it is predicted to gain under 4 meV more in the first or 8 meV in the second, and that gain is counted. One that runs out of steps may have up to 50 meV left. The size correction (after Kumagai and Oba) uses a static permittivity of 31 to 135 by axis.", "Only its likeliest places were calculated, so a lower one may have been missed. Only the nearest neighbours are listed, so longer bonds may be left out.", "The remaining notes are on the crystal's structure and ground state.", "The ground state's band edges weren't searched for again with spin–orbit coupling, so its gap with that may be too wide. The ground state's two gaps alone don't show whether spin–orbit coupling has inverted the bands.", "Without spin–orbit coupling, the gap in r²SCAN+rVV10 of a compound of Pb, Bi or Po can be far wider than the real one, as it is in PbTe and Bi₂Te₃.", "With spin–orbit coupling a gap in r²SCAN+rVV10 is usually too narrow, unless the bands are inverted, so it needn't be nearer the real one than the gap without."], "values": {"host_band_gap_eV": 0.76, "stable_charges": [1, -1], "transition_levels": [{"charges": "+1/-1", "above_valence_band_eV": 0.58, "below_conduction_band_eV": 0.18}]}, "structure": {"cell": {"a": 11.912, "b": 4.034, "c": 12.282, "beta": 105.68}, "sites": [["Bi", "2e", 0.1757, 0.25, 0.4963], ["Sb", "2e", 0.3521, 0.25, 0.9323], ["Sb", "2e", 0.5865, 0.25, 0.6448], ["Sb", "2e", 0.9426, 0.25, 0.1678], ["Se", "2e", 0.1313, 0.25, 0.9836], ["Se", "2e", 0.2521, 0.25, 0.2946], ["Se", "2e", 0.5859, 0.25, 0.9066], ["Se", "2e", 0.6128, 0.25, 0.4397], ["Se", "2e", 0.7589, 0.25, 0.2428], ["Se", "2e", 0.975, 0.25, 0.6204]], "relaxed_in": "r²SCAN+rVV10", "starting_structure": "a calculated one from the Alexandria database"}, "ground_state": {"method": "r²SCAN+rVV10", "program": "our DFT code", "energy_above_hull_meV_per_atom": 23, "magnetic_order": "none"}, "notes_on_the_results": {"notes": ["VASP then ran DD-RSH-CAM on two of the defect's structures and on the perfect cell, with the atoms held. Those are the states that were stable in r²SCAN or might become so, and the hybrid hasn't tested any other charge. The valence-band top is the perfect cell's highest level, moved by r²SCAN's step from its k-point to the true top, and the gap of 0.8 eV is DD-RSH-CAM's by our DFT code. These values leave out spin–orbit coupling, which narrows the ground state's gap by 0.24 eV. DD-RSH-CAM's share of exact exchange falls from 100% at short range to 6% at long range, which is the inverse of the crystal's electronic permittivity, and is half way between at 0.4 Å.", "As the Fermi level rises through the gap, the defect's charge goes from +1 to −1. (+1/−1) lies 0.58 eV above the valence-band top and 0.18 eV below the conduction-band bottom. It takes more than one electron at once (negative U), and there the charge 0 lies 0.18 eV higher by a hydrogen-like estimate.", "Counting from the valence-band top, the study from r²SCAN+rVV10's energies, in HSE06's gap of 0.8 eV, has (+1/−1) at 0.56 eV. That puts (+1/−1) 0.27 eV below HSE06's conduction-band bottom.", "At a charge of +1, it has 1 Se at 1.46 Å. At a charge of −1, it has 1 Sb at 1.74 Å, and one Sb atom has moved 1.0 Å towards it."]}, "run_times": {"this_property": ["Our DFT code, r²SCAN DFPT permittivity and Born charges with their ground state (20 atoms, 48 k-points, 144-point k-mesh for the density and further k-points of its own for the field's response): 22 s on one H100 GPU.", "Our DFT code, RPA@r²SCAN dielectric matrix at one q-point with its ground state (20 atoms, 2 k-points, 2,370 empty bands, 100 eV screening cutoff): 98 s on 16 vCPUs (AMD EPYC).", "Our DFT code, DD-RSH-CAM single point (20 atoms, 36 k-points): 37 min on 32 vCPUs (Intel Xeon).", "Our DFT code, DD-RSH-CAM's screened stand-in single point with band energies (20 atoms, 36 k-points, bands at 8 k-points): 5.1 h on 32 vCPUs (Intel Xeon).", "Our DFT code, r²SCAN single point, 2 runs (20 atoms): 9 s (18 k-points) and 41 s (72 k-points) on 4 vCPUs.", "Our DFT code, r²SCAN single point with band energies, 2 runs (20 atoms, 48 k-points): 61 s (bands at 26 k-points) and 90 s (bands at 101 k-points) on 4 vCPUs (Intel Xeon 6975P-C).", "Our DFT code, r²SCAN single point with band energies (20 atoms, 48 k-points, bands at 53 k-points): 3 s on one H100 GPU.", "Our DFT code, HSE06 single point with band energies (20 atoms, 36 k-points, bands at 7 k-points): 2.4 h on 32 vCPUs (Intel Xeon).", "Our DFT code, r²SCAN single point with band energies (20 atoms, 36 k-points, bands at 4 k-points): 65 s on 4 vCPUs (Intel Xeon).", "Our DFT code, r²SCAN DFPT Γ-point phonons, permittivity and Born charges with their ground state (20 atoms, 48 k-points, 144-point k-mesh for the density and further k-points of its own for the field's response): 6.9 min on 16 vCPUs (AMD EPYC).", "Our DFT code, r²SCAN DFPT Γ-point phonons with their ground state (20 atoms, 180 k-points): 5.4 min on 16 vCPUs (AMD EPYC).", "pydefect, finite-size charge corrections, 13 runs: 2 to 3 s each on 4 vCPUs, summing to 27 s.", "Its runs, timed or not, include those on the perfect crystal, and the semilocal search for the defect's structures."]}}